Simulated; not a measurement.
{"formula": "SrAgBiSe3", "space_group": "P2_1/m", "property": "large polarons", "method": {"name": "r²SCAN+rVV10, by Fröhlich's model and Feynman's solution of it, from the band masses, the Born charges and the vibrations at Γ, with the response to a field in r²SCAN", "program": "dft", "known_error": "In our tests on six simple semiconductors and halides, the electrons' coupling lay within 20% of the value that follows from measurements in five (listed by Devreese, arXiv:cond-mat/0004497) and was half of it in CuCl (whose measured phonon we took from memory), and holes, edges of d or f bands and compounds of Pb, Bi or Po weren't tested."}, "notes": ["Spin–orbit coupling is left out. Where an edge is made of the levels of Bi or Se, other than s levels, it can change that carrier's mass severalfold, and the other values change with the mass.", "Masses are in electron masses, at the polar phonons' energy from each band edge, and α is the Fröhlich coupling. The model leaves out short-range forces, which can trap a carrier whatever its α.", "Here k is in the reciprocal vectors of the cell that is given.", "The remaining notes are on the crystal's structure and ground state.", "r²SCAN+rVV10 puts Cu's and Ag's filled d levels too high, so such a compound's gap is typically 0.6 to 1.1 eV too narrow, and can close.", "With spin–orbit coupling a gap in r²SCAN+rVV10 is usually too narrow, so it needn't be nearer the real one than the gap without."], "caution": "Some of these results are doubtful; see the notes after them.", "values": {"electron_frohlich_coupling": 1.35, "electron_polaron_binding_meV": 28, "electron_polaron_mass_m_e": 0.41, "hole_frohlich_coupling": 3.03, "hole_polaron_binding_meV": 64, "hole_polaron_mass_m_e": null, "mean_longitudinal_polar_phonon_meV": 20}, "structure": {"cell": {"a": 8.529, "b": 4.209, "c": 9.273, "beta": 103.56}, "sites": [["Ag", "2e", 0.0853, 0.25, 0.0844], ["Sr", "2e", 0.1922, 0.25, 0.746], ["Bi", "2e", 0.6749, 0.25, 0.6599], ["Se", "2e", 0.0954, 0.25, 0.3795], ["Se", "2e", 0.5682, 0.25, 0.34], ["Se", "2e", 0.7475, 0.25, 0.9915]], "relaxed_in": "r²SCAN+rVV10", "starting_structure": "a calculated one from the Alexandria database"}, "ground_state": {"method": "r²SCAN+rVV10", "program": "dft", "energy_above_hull_meV_per_atom": 31, "magnetic_order": "none"}, "notes_on_the_results": {"notes": ["ε∞ is 8.84 and ε₀ is 32.1, and 1/ε∞ − 1/ε₀, as a mean over directions, is 0.0801. The longitudinal polar modes that screen most lie between 14 and 23 meV.", "Electrons, at the zone-boundary point k = (0.5, 0, −0.5): the conductivity mass is 0.28, and α uses ⟨√m⟩² = 0.42. Summed over the polar modes, α is 1.35, and with a mean phonon of 20 meV the length √(ħ/2mω) is 21.1 Å. The polaron is bound by 27.7 meV, and its mass is 0.41. With the band's anisotropy, the coupling adds to the polaron's mass, to first order, as α = 1.97 would in a round band. By direction and band, the masses run from about 0.13 to 7.0 or more, so one mass stands for them only roughly.", "Holes, at the zone-boundary point k = (0, 0, 0.5): the conductivity mass is 1.0, and α uses ⟨√m⟩² = 2.1. Summed over the polar modes, α is 3.03, and with a mean phonon of 20 meV the length √(ħ/2mω) is 9.4 Å. The polaron is bound by 64.0 meV, and its mass is 3.1. With the band's anisotropy, the coupling adds to the polaron's mass, to first order, as α = 4.99 would in a round band. By direction and band, the masses run from about 0.47 to 76 or more, so one mass stands for them only roughly. The conductivity mass and the polaron's mass are unsure, since they depend on how the band is interpolated and averaged between the calculated directions. The band is no ellipsoid, and by a rough estimate its warping could change the polaron's mass by over a fifth. So the polaron's mass counts as no value.", "Each band within 0.12 eV of an edge is calculated out to 0.4 Å⁻¹ from it, and interpolated smoothly between the calculated directions. The conductivity mass is from the carriers' mean squared speed in those bands, by Boltzmann's weights. Their kT is set to two fifths of the phonons' energy, so that a parabolic band's current would be carried at that energy.", "For the coupling and the range of masses, a band is taken as a parabola in each direction, which understates α and the polaron's mass where it flattens further out. Where it doesn't reach the phonons' energy, the parabola is fitted where it comes nearest to that, and is rough. In the coupling, a split-off band counts by its Boltzmann factor at 300 K, or is left out if it's over 0.04 eV away and flat in some direction. A polaron's mass is the conductivity mass times the factor that Feynman's whole solution gives for the ellipsoid that best fits its band.", "With so narrow a calculated gap, ε∞ and a light band's mass can be far off, and the polarons' values with them."]}, "run_times": {"this_property": ["r²SCAN+rVV10 finite-difference Γ-point phonons with their ground state (12 atoms, 72 k-points): 1.9 min on 16 vCPUs (AMD EPYC).", "r²SCAN DFPT permittivity and Born charges with their ground state (12 atoms, 72 k-points, further k-points of its own for the field's response): 68 s on 16 vCPUs (AMD EPYC).", "r²SCAN+rVV10 single point with band energies, 2 runs (12 atoms, 30 k-points, bands at 105 k-points): 11 to 26 s each on 16 vCPUs.", "r²SCAN+rVV10 single point with band energies (12 atoms, 30 k-points, bands at 169 k-points): 2.1 min on 4 vCPUs (Intel Xeon).", "Together these used 66 vCPU-minutes."]}}